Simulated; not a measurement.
{"formula": "YRh3C", "space_group": "Pm-3m", "property": "plasma frequency and Fermi velocity", "method": {"name": "r²SCAN", "program": "The DFT code and BoltzTraP2 26.3.1", "known_error": "In our tests on 28 metals, its plasma frequencies missed the measured ones by 13% in the median and were mostly too high, most of all in the magnets Fe and FeSn, at 1.7 and 2.6 times the measured."}, "notes": ["BoltzTraP2 interpolated the bands from 110 irreducible k-points. The sums over the Fermi surface are at 300 K, without spin–orbit coupling. The plasma frequency is Drude's, unscreened. All electrons are taken to have one mean free path λ, which isn't calculated. Correlations that make electrons heavier are left out."], "values": {"plasma_frequency_eV": 1.95, "rms_fermi_velocity_1e5_m_per_s": 4.75, "resistivity_times_mean_free_path_1e-16_ohm_m2": 72.3}, "structure": {"cell": {"a": 4.151}, "sites": [["Y", "1a", 0, 0, 0], ["Rh", "3c", 0, 0.5, 0.5], ["C", "1b", 0.5, 0.5, 0.5]], "relaxed_in": "r²SCAN", "starting_structure": "a calculated one from the Materials Project"}, "ground_state": {"method": "r²SCAN", "program": "dft", "energy_above_hull_meV_per_atom": 8, "magnetic_order": "none"}, "run_times": {"this_property": ["r²SCAN single point with band energies, 3 runs (5 atoms, 686 k-points): from 3 s (bands at 56 k-points) to 6 s (bands at 320 k-points) on 4 vCPUs (AMD EPYC), summing to 13 s.", "BoltzTraP2, band interpolation and Boltzmann transport, 2 runs (5 atoms): 3 s (4 bands, 56 irreducible k-points) and 4 s (6 bands, 110 irreducible k-points) on 4 vCPUs (AMD EPYC).", "Together these used 80 vCPU-seconds."]}}